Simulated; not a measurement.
{"formula": "Rh4Ga3Si", "space_group": "I4/mmm", "property": "plasma frequency and Fermi velocity", "method": {"name": "r²SCAN", "program": "The DFT code and BoltzTraP2 26.3.1", "known_error": "In our tests on 28 metals, its plasma frequencies missed the measured ones by 13% in the median and were mostly too high, most of all in the magnets Fe and FeSn, at 1.7 and 2.6 times the measured."}, "notes": ["BoltzTraP2 interpolated the bands from 180 irreducible k-points. The sums over the Fermi surface are at 300 K, without spin–orbit coupling. The plasma frequency is Drude's, unscreened. All electrons are taken to have one mean free path λ, which isn't calculated. Correlations that make electrons heavier are left out."], "values": {"plasma_frequency_eV": 5.84, "rms_fermi_velocity_1e5_m_per_s": 7.75, "resistivity_times_mean_free_path_1e-16_ohm_m2": 12.0, "lowest_plasma_frequency_eV": 5.04, "highest_plasma_frequency_eV": 7.18, "resistivity_times_mean_free_path_along_best_axis_1e-16_ohm_m2": 7.91, "resistivity_times_mean_free_path_along_worst_axis_1e-16_ohm_m2": 16.2}, "structure": {"cell": {"a": 4.076, "c": 12.895}, "sites": [["Rh", "8g", 0, 0.5, 0.1181], ["Ga", "2a", 0, 0, 0], ["Ga", "4e", 0, 0, 0.2485], ["Si", "2b", 0, 0, 0.5]], "relaxed_in": "r²SCAN", "starting_structure": "a calculated one from the Alexandria database"}, "ground_state": {"method": "r²SCAN", "program": "dft", "energy_above_hull_meV_per_atom": 63, "magnetic_order": "none"}, "notes_on_the_results": {"notes": ["The plasma frequency is 5.04 eV in the ab plane and 7.18 along c, with a root mean square of 5.84. On their own k-mesh, these sums have 0.29 states per eV and atom at the Fermi level.", "The resistivity times λ is 16.2 × 10⁻¹⁶ Ω m² in the ab plane and 7.91 along c, with a harmonic mean of 12.0."]}, "run_times": {"this_property": ["r²SCAN single point with band energies, 2 runs (8 atoms, 400 k-points): 20 s (bands at 87 k-points) and 31 s (bands at 180 k-points) on 4 vCPUs (Intel Xeon).", "r²SCAN single point with band energies (8 atoms, 400 k-points, bands at 320 k-points): 10 s on 16 vCPUs (Intel Xeon).", "BoltzTraP2, band interpolation and Boltzmann transport, 2 runs (8 atoms, 6 bands): 13 s (87 irreducible k-points) and 13 s (180 irreducible k-points) on 4 vCPUs (Intel Xeon).", "Together these used 7.8 vCPU-minutes."]}}